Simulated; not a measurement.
{"formula": "CrTiS3", "space_group": "R-3", "property": "relaxed structure and formation energy", "method": {"name": "r²SCAN", "program": "dft", "known_error": "On magnetic metals in our tests, it missed measured formation enthalpies by 0.08 eV per atom and volumes by 2% on average. Its competing phases and elements may have used any of our builds. Put on one zero, their energies agreed within 0.13 meV per atom in nine of ten, but about one magnetic run in fifty ended in another state."}, "notes": ["A learned potential took the relaxation's first steps, and DFT finished it. No distortion of lower symmetry was looked for, except any that an order of spins or orbitals brings, so the crystal may be unstable against one.", "The hull is built from a list of measured and predicted phases of these elements, in the same method. Most of those were relaxed by a learned potential and then loosely by DFT, which in a few left the potential's cell as it was.", "In our tests the cohesive energies of 22 transition metals missed by 0.4 eV per atom on average, and a compound carries its elements' errors in proportion.", "The states at the Fermi level are averaged over about 0.1 eV.", "Our list of phases has no other structure of this formula, so none was compared.", "Without a U, r²SCAN can turn an insulating sulfide or selenide with moments into a metal, as r²SCAN did GaV₄S₈ in our tests, though most such metals had no gap in HSE06 either.", "r²SCAN can give a metal moments that are too large, or that the real one lacks, and can choose the wrong order."], "caution": "Some of these results are doubtful; see the notes after them.", "values": {"formation_energy_eV_per_atom": -1.307, "energy_above_hull_meV_per_atom": 36, "cohesive_energy_eV_per_atom": 4.71, "band_gap_eV": 0.0, "states_at_fermi_level_per_eV_per_atom": 0.23, "unenhanced_sommerfeld_coefficient_mJ_per_K2_per_mol_of_atoms": 0.53, "density_g_per_cm3": 3.68, "volume_Å3_per_atom": 17.7, "magnetic_order": "ferromagnetic", "kind_of_order_is_decided_in_this_method": true, "net_moment_μB_per_formula_unit": 4.0, "dimensions_of_bonding": 3, "is_polar": false, "nearest_neighbours_Å": {"Cr–S": 2.39, "Ti–S": 2.44}, "neighbours": {"Cr": "6 S (3 at 2.39 and 3 at 2.45 Å) and 1 Ti at 3.09 Å [CrS₆ octahedron, angles 85 to 96°]", "Ti": "6 S (3 at 2.44 and 3 at 2.48 Å) and 1 Cr at 3.09 Å [TiS₆ octahedron, angles 84 to 95°]", "S": "2 Cr at 2.39 and 2.45 Å and 2 Ti at 2.44 and 2.48 Å"}, "shortest_distances_of_other_pairs_Å": {"Cr–Cr": 3.5, "Ti–Ti": 3.5}, "lowest_mixture_of_other_formulas": [{"formula": "Cr2S3", "space_group": "R-3", "share_of_atoms": 0.5, "formation_energy_eV_per_atom": -1.044, "structure_is_from": "the Materials Project"}, {"formula": "Ti2S3", "space_group": "Cc", "share_of_atoms": 0.5, "formation_energy_eV_per_atom": -1.641, "structure_is_by_analogy": true}], "energy_above_that_mixture_meV_per_atom": 36}, "structure": {"cell": {"a": 6.037, "c": 16.821}, "sites": [["Cr", "6c", 0, 0, 0.1583], ["Ti", "6c", 0, 0, 0.3417], ["S", "18f", 0.0042, 0.3197, 0.7513]], "relaxed_in": "r²SCAN", "before_relaxation": {"source": "a calculated one from the Alexandria database", "space_group": "R-3", "cell": {"a": 6.008, "c": 16.718}, "sites": [["Cr", "6c", 0, 0, 0.1609], ["Ti", "6c", 0, 0, 0.3389], ["S", "18f", 0.0049, 0.3244, 0.7518]]}}, "notes_on_the_results": {"notes": ["Through its 6 S, Cr shares a face with 1 Ti, edges with 3 Cr, and corners with 9 Ti. Through its 6 S, Ti shares a face with 1 Cr, edges with 3 Ti, and corners with 9 Cr.", "The formation energy is relative to antiferromagnetic bcc Cr, ω-Ti (lower in r²SCAN than its usual form) and orthorhombic S₈.", "The Ti ions lie on a symmetry axis and, by a rough count from the net moment, may have their d level partly filled, and no run started from a Jahn–Teller distortion that alternates from ion to ion. So r²SCAN could have missed a gap that needs such a distortion, or an order of the orbitals or charges.", "It has no gap, as the valence and conduction bands overlap, by at least 0.24 eV."]}, "run_times": {"relaxation_and_ground_state": ["The learned potential PET-OMat, first guess at the structure, which DFT may not use (10 atoms): 11 s on 4 vCPUs (AMD EPYC).", "r²SCAN single point, 2 runs (10 atoms): 9 s (4×4×4 k-mesh, spin-polarised) and 12 s (320 k-points, light settings) on 4 vCPUs (AMD EPYC).", "r²SCAN single point, 21 runs (spin-polarised): from 8 s (10 atoms, 392 k-points, light settings) to 48 s (40 atoms, 80 k-points, light settings) on 16 vCPUs, summing to 6.8 min.", "r²SCAN relaxation, 2 runs (spin-polarised, 6 steps): 9 s (10 atoms, 245 k-points) and 14 s (20 atoms, 108 k-points) on 16 vCPUs (AMD EPYC).", "r²SCAN single point (10 atoms, 320 k-points, spin-polarised, light settings): 46 s on 16 vCPUs (AMD EPYC).", "r²SCAN single point with band energies, 4 runs (10 atoms, 448 k-points, spin-polarised): from 10 s (bands at 15 k-points) to 26 s (bands at 246 k-points) on 16 vCPUs (AMD EPYC), summing to 58 s.", "Together these used 2.4 vCPU-hours."]}}